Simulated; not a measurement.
{"material": "amorphous Hf₈₄Zr₁₆ oxide", "family": "amorphous high-κ oxides", "design": {"base": "Hf", "second": "Zr", "second_percent": 16, "third": null, "third_percent": 0, "fourth": null, "fourth_percent": 0, "nitrogen": 0}, "nominal_atomic_percent": {"Hf": 28.0, "O": 66.67, "Zr": 5.33}, "method": "One cell of this glass, which learned potentials quenched from the melt and DFT then relaxed. One cell's values scatter about the glass's. Springs kept the hot anions from pairing. So fast a quench leaves more disorder than a real glass has, and the composition may really crystallise or unmix. VASP then calculated the cells in r²SCAN+rVV10 at one k-point, without spin. A cell counts as relaxed if no force is over 0.15 eV/Å. A learned potential proposes how the ions follow a strain or a field, and directions in which it slides are pinned. That can leave one cell's modulus a fifth too high. The moduli are Voigt's averages, an upper bound. Neighbours are counted within 1.32 times the cation's usual distance to its three nearest anions, and their means are over the cations. The mean bond length averages each kind of bond's median. The formation energy is from the elements' crystals and molecules, whose runs had their own cutoff and k-meshes, with no correction. The electrons' responses are plain r²SCAN's. The spectrum is of independent electrons on a finer mesh, with the empty bands raised by HSE06's shift. Tauc's line is fitted where α is 30,000 to 200,000 per cm, and no gap is given where it ends well below the cells' lowest transitions. The index is at 633 nm, from ε∞ in a finite field, with that spectrum's dispersion.", "check_against_measurements": {"summary": "Against measurements on dense films and bulk glasses of oxides and oxynitrides, this method's mean error, and its root-mean-square error in a change, were: density 1% low and 5% (45 cases); Young's modulus 18% low and 21% (29 cases); index 1% high and 3% (34 cases); dielectric constant κ 3% low and 37% (76 cases); Tauc gap 13% low and 23% (31 cases, and 1 with no value). Over amorphous materials of all sorts, they were 1% high and 2% for 50 bond lengths, and 1% high and 13% for 53 coordination numbers. No formation energy or thermal conductivity was compared.", "properties": {"density": {"bar": "met", "least_change_taken_as_resolved": "12%"}, "Young's modulus": {"bar": "missed, with an error in a change of 21% (23% among films), against a bar of 11% and 64% for predicting no change", "least_change_taken_as_resolved": "26%"}, "refractive index": {"bar": "missed, with an error in a change of 4.1% among films, against a bar of 3.5% and 19% for predicting no change", "least_change_taken_as_resolved": "7%"}, "dielectric constant κ": {"bar": "missed, with an error in a change of 37% (45% among films), against a bar of 15% and 90% for predicting no change", "least_change_taken_as_resolved": "57%"}, "Tauc gap": {"bar": "missed, with an error in a change of 23%, against a bar of 9% and 39% for predicting no change", "least_change_taken_as_resolved": "26%"}, "mean bond length": {"bar": "missed, with an error in a change of 2.7% among films, against a bar of 2% and 22% for predicting no change", "least_change_taken_as_resolved": "4%"}, "mean coordination number": {"bar": "missed, with an error in a change of 13% (15% among films), against a bar of 10% and 69% for predicting no change", "least_change_taken_as_resolved": "17%"}}}, "atoms_in_the_cell": {"Hf": 28, "O": 66, "Zr": 5}, "density_g_per_cm3": 8.616, "youngs_modulus_gpa": 154.924, "mean_coordination": 6.273, "mean_bond_length_angstrom": 2.103, "formation_energy_ev_per_atom": -3.698, "static_dielectric_constant": 16.71, "refractive_index": 2.083, "tauc_gap_ev": 5.347, "bulk_modulus_gpa": 148.549, "shear_modulus_gpa": 58.41, "electronic_dielectric_constant": 4.21, "hse06_gap_between_levels_at_gamma_ev": 5.063, "failures": [], "structure_from_the_learned_potential": {"cubic_cell_side_angstrom": 10.804, "positions_angstrom": {"Hf": [[0.158, 5.353, 9.678], [3.414, 3.596, 3.837], [6.543, 8.911, 5.8], [5.33, 0.62, 0.001], [2.298, 4.83, 7.37], [2.461, 3.141, 10.72], [3.522, 5.93, 1.437], [2.444, 9.153, 1.179], [10.478, 4.995, 1.991], [8.262, 2.939, 10.436], [3.256, 0.077, 4.004], [5.86, 3.679, 6.829], [6.044, 9.085, 2.195], [8.852, 1.509, 5.671], [10.79, 0.388, 10.211], [7.3, 5.657, 1.314], [4.565, 8.696, 9.643], [7.827, 7.015, 8.652], [5.264, 5.252, 9.605], [0.059, 7.184, 7.047], [5.995, 5.895, 4.399], [1.099, 7.417, 3.889], [0.507, 1.331, 2.511], [0.44, 3.573, 4.899], [4.684, 0.253, 7.121], [8.32, 0.34, 2.518], [9.735, 8.261, 0.365], [8.793, 4.479, 6.95]], "O": [[0.779, 5.394, 3.705], [3.41, 4.97, 10.365], [1.977, 6.705, 5.917], [10.253, 7.718, 5.077], [10.774, 6.517, 0.554], [6.98, 1.407, 9.905], [6.625, 4.171, 10.642], [6.211, 0.392, 1.915], [0.132, 1.856, 5.992], [2.279, 8.992, 4.509], [7.702, 2.601, 7.097], [4.738, 2.145, 7.383], [7.834, 2.183, 1.601], [10.583, 8.212, 2.559], [9.405, 0.083, 7.044], [9.399, 1.575, 9.404], [0.765, 4.231, 0.449], [2.961, 3.948, 1.859], [5.684, 7.126, 9.038], [8.013, 7.039, 10.727], [1.837, 10.606, 2.57], [4.736, 9.918, 5.313], [4.388, 1.77, 3.375], [8.911, 4.411, 0.874], [2.396, 3.935, 5.568], [5.551, 10.524, 8.925], [8.914, 6.467, 7.042], [2.294, 7.348, 2.23], [6.926, 5.045, 8.199], [4.238, 2.221, 10.766], [7.411, 1.529, 4.184], [9.355, 4.325, 9.018], [4.148, 9.499, 2.608], [9.951, 7.295, 9.064], [0.118, 4.875, 6.623], [1.895, 2.092, 3.882], [7.494, 7.313, 5.093], [7.419, 8.74, 7.721], [5.136, 3.725, 4.915], [1.248, 1.595, 0.572], [9.242, 3.484, 5.211], [0.705, 9.35, 0.136], [3.778, 9.183, 7.816], [1.017, 8.952, 7.028], [8.869, 6.144, 2.671], [7.124, 4.872, 5.703], [1.443, 6.34, 8.421], [4.307, 4.811, 7.735], [3.323, 7.666, 0.008], [6.709, 0.082, 6.631], [8.323, 9.144, 1.782], [2.744, 0.379, 6.048], [10.572, 3.173, 2.921], [4.104, 5.6, 3.436], [5.948, 9.202, 0.249], [9.869, 0.54, 1.283], [1.28, 0.615, 8.713], [5.011, 7.371, 5.66], [7.335, 9.607, 3.974], [6.532, 7.191, 2.765], [9.123, 9.802, 9.822], [9.809, 0.591, 3.887], [5.366, 6.138, 0.743], [6.553, 4.488, 2.844], [1.617, 3.719, 8.868], [3.568, 10.265, 10.722]], "Zr": [[0.853, 0.164, 6.924], [8.756, 7.931, 3.596], [3.197, 8.301, 6.118], [6.3, 2.501, 2.96], [7.892, 0.036, 8.517]]}}, "structure_relaxed_by_dft": {"cubic_cell_side_angstrom": 10.785, "positions_angstrom": {"Hf": [[0.158, 5.342, 9.658], [3.399, 3.593, 3.831], [6.526, 8.888, 5.787], [5.335, 0.624, 0.011], [2.294, 4.832, 7.347], [2.452, 3.134, 10.693], [3.501, 5.917, 1.432], [2.451, 9.138, 1.176], [10.462, 4.982, 1.989], [8.246, 2.935, 10.409], [3.252, 0.08, 3.989], [5.847, 3.69, 6.818], [6.042, 9.059, 2.18], [8.822, 1.5, 5.662], [10.774, 0.376, 10.2], [7.291, 5.638, 1.307], [4.563, 8.699, 9.621], [7.807, 7.0, 8.643], [5.246, 5.243, 9.597], [0.052, 7.172, 7.041], [5.984, 5.886, 4.384], [1.103, 7.397, 3.893], [0.495, 1.325, 2.507], [0.433, 3.564, 4.883], [4.685, 0.26, 7.101], [8.299, 0.339, 2.518], [9.72, 8.246, 0.374], [8.781, 4.475, 6.93]], "O": [[0.798, 5.371, 3.696], [3.388, 4.97, 10.341], [1.979, 6.688, 5.901], [10.235, 7.69, 5.072], [10.752, 6.502, 0.555], [6.968, 1.406, 9.888], [6.617, 4.162, 10.618], [6.197, 0.39, 1.925], [0.117, 1.86, 5.997], [2.266, 8.977, 4.485], [7.687, 2.601, 7.093], [4.718, 2.153, 7.357], [7.818, 2.179, 1.596], [10.559, 8.197, 2.558], [9.394, 0.065, 7.028], [9.389, 1.565, 9.39], [0.785, 4.235, 0.455], [2.96, 3.926, 1.85], [5.678, 7.116, 9.047], [8.0, 7.023, 10.715], [1.836, 10.594, 2.557], [4.729, 9.903, 5.293], [4.37, 1.761, 3.38], [8.908, 4.395, 0.863], [2.389, 3.929, 5.559], [5.541, 10.52, 8.903], [8.89, 6.459, 7.03], [2.278, 7.338, 2.226], [6.914, 5.039, 8.189], [4.241, 2.229, 10.762], [7.389, 1.513, 4.18], [9.335, 4.312, 9.0], [4.144, 9.479, 2.597], [9.933, 7.269, 9.05], [0.118, 4.878, 6.609], [1.873, 2.095, 3.883], [7.477, 7.295, 5.091], [7.398, 8.724, 7.705], [5.137, 3.718, 4.895], [1.226, 1.606, 0.573], [9.216, 3.47, 5.191], [0.706, 9.324, 0.138], [3.782, 9.175, 7.798], [1.026, 8.929, 7.001], [8.858, 6.129, 2.667], [7.114, 4.87, 5.698], [1.442, 6.338, 8.405], [4.299, 4.817, 7.724], [3.342, 7.655, 0.018], [6.709, 0.095, 6.605], [8.298, 9.129, 1.777], [2.74, 0.362, 6.031], [10.536, 3.164, 2.911], [4.094, 5.59, 3.426], [5.953, 9.209, 0.237], [9.847, 0.518, 1.281], [1.291, 0.592, 8.704], [4.997, 7.359, 5.637], [7.314, 9.584, 3.96], [6.534, 7.171, 2.757], [9.104, 9.772, 9.806], [9.791, 0.59, 3.89], [5.353, 6.111, 0.752], [6.562, 4.482, 2.842], [1.611, 3.717, 8.847], [3.568, 10.257, 10.701]], "Zr": [[0.846, 0.168, 6.91], [8.742, 7.914, 3.592], [3.184, 8.305, 6.103], [6.282, 2.5, 2.963], [7.882, 0.034, 8.505]]}}, "run_times": ["melt and quench on the learned potential PET-MAD-S 1.6 (with VASP's single points, to correct its pressure), 6 runs (99 to 102 atoms): 6,706 to 7,341 s each on 4 vCPUs (AMD EPYC).", "r²SCAN+rVV10 relaxation in VASP, 6 runs (99 to 102 atoms): 318 to 1,533 s each on 16 vCPUs (AMD EPYC).", "r²SCAN response to a field in VASP, 4 runs (99 to 102 atoms): 930 to 1,986 s each on 16 vCPUs (AMD EPYC, Intel Xeon).", "r²SCAN+rVV10 force constants in VASP, 4 runs (99 to 102 atoms): 448 to 720 s each on 16 vCPUs (AMD EPYC).", "r²SCAN+rVV10 elastic constants in VASP, 6 runs (99 to 102 atoms): 886 to 2,136 s each on 16 vCPUs (AMD EPYC, Intel Xeon).", "HSE06 levels in VASP, 4 runs (99 to 102 atoms): 185 to 259 s each on 16 vCPUs (AMD EPYC).", "r²SCAN optical spectrum in VASP, 4 runs (99 to 102 atoms): 508 to 580 s each on 16 vCPUs (AMD EPYC, Intel Xeon)."]}